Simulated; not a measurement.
{"formula": "HfZr2Rh", "space_group": "P4/mmm", "property": "relaxed structure and formation energy", "method": {"name": "r²SCAN", "program": "dft", "known_error": "On alloys and other crystals with few anions or none in our tests, it missed measured formation enthalpies by 0.05 eV per atom and volumes by 1.5% on average. Its competing phases and elements may have used any of our builds. Put on one zero, their energies agreed within 0.13 meV per atom in nine of ten, but about one magnetic run in fifty ended in another state."}, "notes": ["A learned potential took the relaxation's first steps, and DFT finished it. No distortion of lower symmetry was looked for, except any that an order of spins or orbitals brings, so the crystal may be unstable against one.", "The values with spin–orbit coupling rest on a further run, with no atom moved. All the others leave it out.", "The hull is built from a list of measured and predicted phases of these elements, in the same method. Most of those were relaxed by a learned potential and then loosely by DFT, which in a few left the potential's cell as it was.", "In our tests the cohesive energies of 22 transition metals missed by 0.4 eV per atom on average, and a compound carries its elements' errors in proportion.", "The states at the Fermi level are averaged over about 0.1 eV.", "The formation energy is relative to hcp Hf, ω-Zr (lower in r²SCAN than its usual form) and fcc Rh.", "Our list of phases has no other structure of this formula, so none was compared."], "structure": {"cell": {"a": 3.305, "c": 7.331}, "sites": [["Hf", "1a", 0, 0, 0], ["Zr", "2h", 0.5, 0.5, 0.2795], ["Rh", "1b", 0, 0, 0.5]], "relaxed_in": "r²SCAN", "before_relaxation": {"source": "a calculated one from the Alexandria database", "space_group": "P4/mmm", "cell": {"a": 3.326, "c": 7.314}, "sites": [["Hf", "1a", 0, 0, 0], ["Zr", "2h", 0.5, 0.5, 0.2783], ["Rh", "1b", 0, 0, 0.5]]}}, "values": {"formation_energy_eV_per_atom": -0.416, "energy_above_hull_meV_per_atom": 60, "cohesive_energy_eV_per_atom": 6.21, "band_gap_eV": 0.0, "states_at_fermi_level_per_eV_per_atom": 1.03, "unenhanced_sommerfeld_coefficient_mJ_per_K2_per_mol_of_atoms": 2.43, "density_g_per_cm3": 9.62, "volume_Å3_per_atom": 20.02, "magnetic_order": "none", "formation_energy_with_spin_orbit_eV_per_atom": -0.419, "band_gap_with_spin_orbit_eV": 0.0, "states_at_fermi_level_with_spin_orbit_per_eV_per_atom": 1.02, "dimensions_of_bonding": 3, "is_polar": false, "nearest_neighbours_Å": {"Zr–Rh": 2.84, "Hf–Zr": 3.11}, "neighbours": {"Hf": "8 Zr at 3.11 Å and 4 Hf at 3.30 Å", "Zr": "4 Rh at 2.84 Å, 4 Hf at 3.11 Å and 5 Zr (1 at 3.23 and 4 at 3.30 Å)", "Rh": "8 Zr at 2.84 Å and 4 Rh at 3.30 Å"}, "shortest_distances_of_other_pairs_Å": {"Hf–Rh": 3.67}, "lowest_mixture_of_other_formulas": [{"formula": "HfZrRh2", "space_group": "Cmcm", "share_of_atoms": 0.5, "formation_energy_eV_per_atom": -0.929, "structure_is_from": "OQMD"}, {"formula": "HfZr2", "space_group": "P6/mmm", "share_of_atoms": 0.375, "formation_energy_eV_per_atom": -0.03, "structure_is_from": "OQMD"}, {"formula": "Zr", "share_of_atoms": 0.125}], "energy_above_that_mixture_meV_per_atom": 60}, "notes_on_the_results": {"notes": ["No lower state came from starting with parallel or opposed spins."]}, "run_times": {"relaxation_and_ground_state": ["The learned potential PET-MAD, first guess at the structure, which DFT may not use (4 atoms): 11 s on 4 vCPUs (Intel Xeon).", "r²SCAN single point, 17 runs: from 4 s (4 atoms, 384 k-points, light settings) to 24 s (8 atoms, 256 k-points, spin-polarised, light settings) on 4 vCPUs, summing to 3.1 min.", "r²SCAN relaxation (4 atoms, 486 k-points, 5 steps): 9 s on 4 vCPUs (AMD EPYC).", "r²SCAN relaxation (4 atoms, 2,700 k-points, 5 steps): 14 s on 16 vCPUs (Intel Xeon).", "r²SCAN single point with band energies (4 atoms, 576 k-points, bands at 234 k-points): 11 s on 4 vCPUs (AMD EPYC).", "r²SCAN single point with density of states (4 atoms, 1,728 k-points): 12 s on 4 vCPUs (AMD EPYC).", "r²SCAN+SOC single point with density of states (4 atoms, 1,728 k-points): 17 s on 16 vCPUs (Intel Xeon).", "Together these used 23 vCPU-minutes."]}}